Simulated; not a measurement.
{"formula": "MnCrV4O12", "space_group": "P1", "property": "altermagnetism and spin splitting", "method": {"name": "r²SCAN+U (U = 1.7 eV on Mn, 1 eV on Cr and 1 eV on V)", "program": "dft", "known_error": "Its classing of a given order agreed with a second analysis for all 137 antiferromagnets in our tests, so it is as sure as the calculated order and structure."}, "notes": ["The remaining notes are on the crystal's structure and ground state.", "In our tests on oxides, the gap in r²SCAN with a U missed measured ones by 0.5 eV on average, and was about as often too wide as too narrow.", "r²SCAN+U can choose the wrong magnetic order, or give one to a crystal that really has none.", "With a U, an order of the d orbitals can distort a crystal far more than it really does."], "caution": "The crystal's structure or ground state is in some doubt; see the notes after the results.", "values": {"is_altermagnet": false, "largest_spin_moment_within_a_sphere_μB": 4.03}, "structure": {"cell": {"a": 5.746, "b": 6.678, "c": 6.763, "alpha": 83.78, "beta": 75.41, "gamma": 74.63}, "sites": [["Mn", "1a", 0, 0, 0], ["Cr", "1a", 0.496, 0.8293, 0.1708], ["V", "1a", 0.4803, 0.3041, 0.2961], ["V", "1a", 0.4895, 0.7136, 0.6928], ["V", "1a", 0.9824, 0.5261, 0.8861], ["V", "1a", 0.9934, 0.1184, 0.4721], ["O", "1a", 0.1262, 0.9465, 0.2836], ["O", "1a", 0.1848, 0.2931, 0.4412], ["O", "1a", 0.2741, 0.5454, 0.7493], ["O", "1a", 0.3955, 0.8718, 0.9062], ["O", "1a", 0.4633, 0.5416, 0.1888], ["O", "1a", 0.537, 0.823, 0.4516], ["O", "1a", 0.5754, 0.1137, 0.1258], ["O", "1a", 0.6876, 0.2509, 0.4582], ["O", "1a", 0.7888, 0.5445, 0.7243], ["O", "1a", 0.854, 0.7321, 0.05], ["O", "1a", 0.9905, 0.9956, 0.6956], ["O", "1a", 0.9994, 0.3006, 0.0223]], "relaxed_in": "r²SCAN+U (U = 1.7 eV on Mn, 1 eV on Cr and 1 eV on V)", "starting_structure": "a calculated one from the Alexandria database"}, "ground_state": {"method": "r²SCAN+U", "program": "dft", "energy_above_hull_meV_per_atom": 46, "magnetic_order": "antiferromagnetic"}, "notes_on_the_results": {"notes": ["In the calculated order, spins are parallel out to 5.32 Å, and opposed in all of the Mn–V2 pairs at 5.40 Å and in all of the Cr–Mn pairs at 5.62 Å. An element's sites are numbered as they come in the structure. The real crystal's pattern can be another.", "It isn't an altermagnet, since a translation takes one spin's atoms to the other's, which makes the two spins' bands the same at every k-point. None of the orders that were searched is one.", "The remaining notes are on the crystal's structure and ground state.", "The crystal's relaxation began in space group C2 with 18 atoms in the primitive cell, and didn't keep that symmetry.", "Against the structure on which the magnetic orders were first compared, the lowest one's relaxation strains the crystal by up to 1.3% and shifts atoms by up to 0.09 Å."]}}